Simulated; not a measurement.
{"formula": "Nb12In3Al", "space_group": "Pmmm", "property": "plasma frequency and Fermi velocity", "method": {"name": "r²SCAN", "program": "The DFT code and BoltzTraP2 26.3.1", "known_error": "In our tests on 28 metals, its plasma frequencies missed the measured ones by 13% in the median and were mostly too high, most of all in the magnets Fe and FeSn, at 1.7 and 2.6 times the measured."}, "notes": ["BoltzTraP2 interpolated the bands from 16913 irreducible k-points. The sums over the Fermi surface are at 300 K, without spin–orbit coupling. The plasma frequency is Drude's, unscreened. All electrons are taken to have one mean free path λ, which isn't calculated. Correlations that make electrons heavier are left out."], "structure": {"cell": {"a": 5.273, "b": 5.284, "c": 10.553}, "sites": [["Nb", "2i", 0.2461, 0, 0], ["Nb", "2j", 0.2635, 0, 0.5], ["Nb", "2r", 0, 0.5, 0.1263], ["Nb", "2r", 0, 0.5, 0.3795], ["Nb", "4v", 0.5, 0.2548, 0.258], ["In", "1f", 0.5, 0.5, 0], ["In", "2q", 0, 0, 0.2508], ["Al", "1h", 0.5, 0.5, 0.5]], "relaxed_in": "r²SCAN", "starting_structure": "a calculated one from the Alexandria database"}, "values": {"plasma_frequency_eV": 3.17, "rms_fermi_velocity_1e5_m_per_s": 2.19, "resistivity_times_mean_free_path_1e-16_ohm_m2": 11.9, "lowest_plasma_frequency_eV": 3.09, "highest_plasma_frequency_eV": 3.26, "resistivity_times_mean_free_path_along_best_axis_1e-16_ohm_m2": 11.3, "resistivity_times_mean_free_path_along_worst_axis_1e-16_ohm_m2": 12.3}, "ground_state": {"method": "r²SCAN", "program": "dft", "energy_above_hull_meV_per_atom": 33, "magnetic_order": "none"}, "notes_on_the_results": {"notes": ["The plasma frequency is 3.26 eV along a, 3.14 along b and 3.09 along c, with a root mean square of 3.17. On their own k-mesh, these sums have 1.47 states per eV and atom at the Fermi level.", "The resistivity times λ is 11.3 × 10⁻¹⁶ Ω m² along a, 12.1 along c and 12.3 along b, with a harmonic mean of 11.9."]}, "run_times": {"this_property": ["r²SCAN single point with band energies, 35 runs (16 atoms, 144 k-points): from 12 s (bands at 60 k-points) to 93 s (bands at 1,057 k-points) on 16 vCPUs, summing to 32 min.", "BoltzTraP2, band interpolation and Boltzmann transport, 5 runs (16 atoms): from 5 s (14 bands, 60 irreducible k-points) to 34 s (14 bands, 2,197 irreducible k-points) on 4 vCPUs (AMD EPYC), summing to 58 s.", "BoltzTraP2, band interpolation and Boltzmann transport, 2 runs (16 atoms, 14 bands): 2.8 min (6,156 irreducible k-points) and 20 min (16,913 irreducible k-points) on 32 vCPUs (AMD EPYC).", "Together these used 21 vCPU-hours."]}}